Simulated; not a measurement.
{"formula": "HgCd7Te8", "space_group": "F-43m", "property": "self-trapping of a carrier as a small polaron", "of": {"carrier": "electron"}, "method": {"name": "r²SCAN+rVV10 supercell at one k-point, searched from several distortions in PBEsol, with the carrier's self-interaction avoided by taking its energy from an orbital of the distorted, neutral cell and its forces from a run with a twentieth of it", "program": "VASP 6.6.1, with our DFT code for the permittivities", "known_error": "In 34 cases in oxides and halides, of which only three were free holes, it agreed with measurement on whether a carrier traps itself."}, "notes": ["A starting distortion around a single atom was calculated for Cd and Hg, and for no other element.", "Only a few of the crystal's bonds and sites were distorted, so a trap elsewhere isn't ruled out.", "The values leave out spin–orbit coupling.", "The remaining notes are on the crystal's structure and ground state.", "Without spin–orbit coupling, a narrow gap in r²SCAN+rVV10 of a compound of Sb, Te, Hg or Tl can be too wide as well as too narrow.", "With spin–orbit coupling a gap in r²SCAN+rVV10 is usually too narrow, so it needn't be nearer the real one than the gap without."], "caution": "The crystal's structure or ground state is in some doubt; see the notes after the results.", "structure": {"cell": {"a": 13.037}, "sites": [["Hg", "4a", 0, 0, 0], ["Cd", "4b", 0.5, 0.5, 0.5], ["Cd", "24g", 0.0003, 0.25, 0.25], ["Te", "16e", 0.375, 0.375, 0.375], ["Te", "16e", 0.8747, 0.8747, 0.8747]], "relaxed_in": "r²SCAN+rVV10", "starting_structure": "an ordered model of a disordered alloy, made by putting other elements into a structure from the Materials Project or the Crystallography Open Database and relaxing it with the learned potential PET-OMat"}, "values": {"trapping_energy_eV": 0.0}, "ground_state": {"method": "r²SCAN+rVV10", "program": "our DFT code", "energy_above_hull_meV_per_atom": 2, "magnetic_order": "none"}, "notes_on_the_results": {"notes": ["The supercell has 64 atoms, and its images lie 13.0 Å apart. In that cell, at one mean-value k-point, away from Γ, VASP relaxed three starting distortions with PBEsol, in which none bound the electron, and then the likeliest of them with r²SCAN+rVV10. In r²SCAN+rVV10, at that k-point, the undistorted cell's lowest empty orbital is 51% on Te, 27% on Hg and 22% on Cd, counting only what lies within spheres about the atoms, which would miss much of it if it is s-like.", "No self-trapped electron was found. From the likeliest starting structure it spread too far to count as localised in both functionals, even when the forces that it exerts on the atoms were artificially increased. So the trapping energy is given as 0. A large polaron, wider than the cell, isn't ruled out.", "The remaining notes are on the crystal's structure and ground state.", "The ground state's band edges weren't searched for again with spin–orbit coupling, so its gap with that may be too wide."]}, "run_times": {"this_property": ["Our DFT code, r²SCAN single point, 2 runs (16 atoms): 5 s (16 k-points) and 16 s (4×4×4 k-mesh) on 4 vCPUs (AMD EPYC).", "Our DFT code, r²SCAN single point with band energies (16 atoms, 4×4×4 k-mesh, bands at 20 k-points): 15 s on 16 vCPUs (AMD EPYC).", "Our DFT code, r²SCAN single point with band energies (16 atoms, 4×4×4 k-mesh, bands at 2 k-points): 23 s on 4 vCPUs (AMD EPYC).", "Our DFT code, r²SCAN DFPT Γ-point phonons, permittivity and Born charges with their ground state (16 atoms, 4×4×4 k-mesh, further k-points of its own for the field's response): 3.0 min on 16 vCPUs (AMD EPYC).", "pydefect, finite-size charge corrections: 2 s on 4 vCPUs (AMD EPYC)."]}}